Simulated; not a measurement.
{"material": "Al(001) on LaOCl(001) (matlockite structure)", "family": "metal films on oxides and halides", "design": {"metal": "Al(001)", "substrate": "LaOCl(001)"}, "interface": "Al(001) on LaOCl(001) (matlockite structure)", "metal_structure": "fcc", "model": "A clean film on a clean face, at 0 K. It is strained to a common cell with at least six of its atoms to a layer, and never to a smaller one or a multiple of that, even where the two lattices match, so it usually meets the face at many different sites. The work of adhesion is the work to part them, or twice the metal's surface energy if that is less. The contact angle follows from it by the Young–Dupré equation.", "method": "r²SCAN+rVV10 with PAW, in the DFT code. The learned potential PET-MAD searched for the face's reconstruction and the film's placing, and DFT relaxed the lowest that it found, with the ceramic's lower half held and the film's outer layers rigid. There is no dipole correction. The metal's surface energy is for the film's own strain, by r²SCAN+rVV10, with its own PAW datasets and a smooth cutoff centred on 300 eV. The crystal was strained in the plane as the film is, and its planes' spacing was relaxed. A slab of eight such planes, with one cell in the plane and so no room to reconstruct, was relaxed, and counted from that crystal. With no strain that method gives 1.24 J/m², against 1.20 at 450 eV in the DFT code. Each material's crystal and the ceramic's surface energy were calculated once beforehand, and aren't among this design's timed runs. The crystals are from the DFT code, and a surface energy whose method isn't given above is from the DFT code.", "check_against_measurements": {"summary": "The work of adhesion was compared with published wetting, mostly read at second hand (Harding 1970, Ogino 1973, Li 1992, Gladkikh 2015, and others). Nearly all is of liquid drops, whose works were divided by 0.78, the median ratio of the liquids' measured tensions to the calculated surface energies. On 46 pairs, changes were 0.73 J/m² off, against 0.84 for predicting none, but changes of substrate alone were no better than predicting none, and Fe, Co and Ni on silica came out about 1 J/m² too low. So the least change is supported only for a change of metal. A single contact angle, fitted to all pairs, does better, at 0.60. Pairs that reacted in the laboratory were left out, though some are allowed here, such as Ti on MgO. The angle was not scored, and the height and the barrier are unchecked. Three pairs that were found later, on Y₂O₃ and BaTiO₃, were missed by 0.4 to 0.6 J/m², and leave those figures nearly as they are. Only 16 of the listed crystals were compared, so the rest are unchecked, as are films of Sb, Bi and compounds.", "properties": {"work of adhesion": {"bar": "missed, with an error in a change of 0.73 J/m² where at most 0.45 was allowed, and 73% of signs right where 80% were needed", "least_change_taken_as_resolved": "0.8 J/m²"}}, "failed": {"a work of adhesion's change between two substrates": "an error in a change of 0.68 J/m², against a bar of 0.45 and 0.60 for predicting no change"}}, "caution": "Some of these results are doubtful; see the notes after them.", "work_of_adhesion_J_per_m2": 0.26, "work_to_part_J_per_m2": 0.26, "work_to_part_before_sides_relax_J_per_m2": 0.26, "work_to_part_by_PET_MAD_J_per_m2": 0.04, "given_back_as_sides_relax_J_per_m2": {"film": 0.0, "ceramic": 0.0}, "contact_angle_degrees": 142, "metal_surface_energy_J_per_m2": 1.24, "ceramic_surface_energy_mean_of_both_faces_J_per_m2": 0.38, "first_layer_above_highest_ceramic_atom_angstrom": 3.4, "first_layer_to_nearest_ceramic_atom": {"Al–Cl": {"least_angstrom": 3.46, "mean_angstrom": 3.81, "film_atoms": 9, "film_atoms_near_the_least": 4, "near_means_within_angstrom": 0.35}, "Al–La": {"least_angstrom": 4.79, "mean_angstrom": 5.04, "film_atoms": 9, "film_atoms_near_the_least": 7, "near_means_within_angstrom": 0.35}, "Al–O": {"least_angstrom": 5.99, "mean_angstrom": 6.09, "film_atoms": 9, "film_atoms_near_the_least": 9, "near_means_within_angstrom": 0.35}}, "in_the_top_angstrom_of_a_cell_of_the_bare_face": "1 Cl", "area_angstrom2": 67.3, "film_principal_strains": [-0.0307, -0.0307], "angle_as_laid_between_film_shortest_in_plane_bond_and_face_shortest_repeat_degrees": 0.0, "k_mesh": [3, 3, 1], "electron_barrier_with_HSE06_edges_eV": 1.85, "ceramic_HSE06_gap_on_its_mesh_eV": 5.65, "barrier_range_over_the_middle_atoms_eV": 0.01, "barrier_definition": "The bulk's HSE06 conduction edge, lined up on the electrostatic potential at the slab's middle atoms, less the slab's r²SCAN+rVV10 Fermi level. The range is the span of those atoms' line-ups. That span is between single sites of a thin, relaxed slab, and isn't the mean's error. In 173 test designs the innermost atoms alone moved the mean by at most about 0.25 eV.", "crystals": ["LaOCl is indexed in P4/nmm, with a = 4.102 Å, c = 6.897 Å, as DFT relaxed it. It started from the Crystallography Open Database's entry 2101549, which PET-MAD relaxed first."], "structure_relaxed_by_PET_MAD": {"cell_angstrom": [[8.203, 0.0, 0.0], [0.0, 8.203, 0.0], [0.0, 0.0, 32.559]], "elements": ["Cl", "Cl", "Cl", "Cl", "La", "La", "La", "La", "O", "O", "O", "O", "O", "O", "O", "O", "La", "La", "La", "La", "Cl", "Cl", "Cl", "Cl", "Cl", "Cl", "Cl", "Cl", "La", "La", "La", "La", "O", "O", "O", "O", "O", "O", "O", "O", "La", "La", "La", "La", "Cl", "Cl", "Cl", "Cl", "Al", "Al", "Al", "Al", "Al", "Al", "Al", "Al", "Al", "Al", "Al", "Al", "Al", "Al", "Al", "Al", "Al", "Al", "Al", "Al", "Al", "Al", "Al", "Al", "Al", "Al", "Al", "Al", "Al", "Al", "Al", "Al", "Al", "Al", "Al", "Al"], "positions_angstrom": [[2.05, 8.202, 5.5], [2.05, 4.1, 5.5], [6.151, 8.202, 5.5], [6.151, 4.1, 5.5], [8.202, 2.05, 6.896], [8.202, 6.151, 6.896], [4.1, 2.05, 6.896], [4.1, 6.151, 6.896], [8.201, 8.202, 8.108], [8.201, 4.1, 8.108], [4.1, 8.202, 8.108], [4.1, 4.1, 8.108], [2.049, 2.05, 8.108], [2.049, 6.151, 8.108], [6.15, 2.05, 8.108], [6.15, 6.151, 8.108], [2.049, 8.202, 9.319], [2.049, 4.1, 9.319], [6.151, 8.202, 9.319], [6.151, 4.1, 9.319], [0.0, 2.051, 10.651], [0.0, 6.152, 10.651], [4.102, 2.051, 10.651], [4.102, 6.152, 10.651], [2.05, -0.0, 12.508], [2.051, 4.101, 12.512], [6.155, -0.0, 12.507], [6.155, 4.101, 12.509], [8.205, 2.049, 13.839], [8.205, 6.15, 13.839], [4.107, 2.05, 13.836], [4.107, 6.149, 13.836], [8.21, 8.202, 15.066], [8.21, 4.1, 15.083], [4.106, 8.202, 15.052], [4.11, 4.1, 15.074], [2.055, 2.05, 15.068], [2.056, 6.148, 15.068], [6.16, 2.053, 15.066], [6.16, 6.145, 15.066], [2.06, 8.202, 16.272], [2.06, 4.1, 16.268], [6.149, 8.202, 16.272], [6.159, 4.1, 16.284], [8.192, 2.018, 17.686], [8.192, 6.178, 17.683], [4.114, 2.016, 17.646], [4.114, 6.182, 17.645], [10.699, 4.113, 20.829], [10.74, 1.365, 20.839], [10.736, 6.861, 20.841], [7.969, 4.118, 20.856], [8.009, 1.377, 20.817], [8.005, 6.86, 20.821], [13.465, 4.113, 20.84], [13.493, 1.366, 20.827], [13.489, 6.861, 20.826], [12.096, 5.484, 22.939], [12.096, 2.748, 22.939], [12.106, 0.015, 22.954], [9.363, 5.484, 22.953], [9.362, 2.749, 22.953], [9.37, 0.016, 22.964], [6.626, 5.486, 22.96], [6.626, 2.748, 22.959], [6.635, 0.016, 22.966], [10.734, 4.124, 25.064], [10.734, 1.39, 25.064], [10.734, 6.858, 25.064], [8.0, 4.124, 25.064], [8.0, 1.39, 25.064], [8.0, 6.858, 25.064], [13.469, 4.124, 25.064], [13.469, 1.39, 25.064], [13.469, 6.858, 25.064], [12.102, 5.491, 27.059], [12.102, 2.757, 27.059], [12.102, 0.022, 27.059], [9.367, 5.491, 27.059], [9.367, 2.757, 27.059], [9.367, 0.022, 27.059], [6.633, 5.491, 27.059], [6.633, 2.757, 27.059], [6.633, 0.022, 27.059]]}, "structure_relaxed_by_DFT": {"cell_angstrom": [[8.203, 0.0, 0.0], [0.0, 8.203, 0.0], [0.0, 0.0, 32.559]], "elements": ["Cl", "Cl", "Cl", "Cl", "La", "La", "La", "La", "O", "O", "O", "O", "O", "O", "O", "O", "La", "La", "La", "La", "Cl", "Cl", "Cl", "Cl", "Cl", "Cl", "Cl", "Cl", "La", "La", "La", "La", "O", "O", "O", "O", "O", "O", "O", "O", "La", "La", "La", "La", "Cl", "Cl", "Cl", "Cl", "Al", "Al", "Al", "Al", "Al", "Al", "Al", "Al", "Al", "Al", "Al", "Al", "Al", "Al", "Al", "Al", "Al", "Al", "Al", "Al", "Al", "Al", "Al", "Al", "Al", "Al", "Al", "Al", "Al", "Al", "Al", "Al", "Al", "Al", "Al", "Al"], "positions_angstrom": [[2.05, 8.202, 5.5], [2.05, 4.1, 5.5], [6.151, 8.202, 5.5], [6.151, 4.1, 5.5], [8.202, 2.05, 6.896], [8.202, 6.151, 6.896], [4.1, 2.05, 6.896], [4.1, 6.151, 6.896], [8.201, 8.202, 8.108], [8.201, 4.1, 8.108], [4.1, 8.202, 8.108], [4.1, 4.1, 8.108], [2.049, 2.05, 8.108], [2.049, 6.151, 8.108], [6.15, 2.05, 8.108], [6.15, 6.151, 8.108], [2.049, 8.202, 9.319], [2.049, 4.1, 9.319], [6.151, 8.202, 9.319], [6.151, 4.1, 9.319], [0.0, 2.051, 10.651], [0.0, 6.152, 10.651], [4.102, 2.051, 10.651], [4.102, 6.152, 10.651], [2.051, 0.0, 12.462], [2.051, 4.102, 12.462], [6.153, 0.0, 12.462], [6.153, 4.102, 12.462], [8.204, 2.052, 13.794], [8.204, 6.152, 13.794], [4.102, 2.052, 13.794], [4.102, 6.152, 13.794], [8.204, 8.204, 15.002], [8.204, 4.102, 15.008], [4.102, 8.204, 14.999], [4.102, 4.102, 15.004], [2.051, 2.052, 15.005], [2.051, 6.152, 15.005], [6.154, 2.052, 15.002], [6.154, 6.152, 15.002], [2.052, 8.204, 16.215], [2.053, 4.102, 16.217], [6.152, 8.204, 16.213], [6.152, 4.102, 16.216], [8.2, 2.043, 17.582], [8.201, 6.161, 17.582], [4.105, 2.046, 17.572], [4.106, 6.159, 17.572], [10.707, 4.116, 20.982], [10.708, 1.38, 20.988], [10.708, 6.852, 20.988], [7.973, 4.116, 20.992], [7.975, 1.381, 20.975], [7.974, 6.852, 20.974], [13.445, 4.118, 20.986], [13.445, 1.382, 20.986], [13.445, 6.854, 20.984], [12.076, 5.485, 23.056], [12.076, 2.749, 23.056], [12.078, 0.015, 23.062], [9.341, 5.484, 23.059], [9.34, 2.748, 23.059], [9.342, 0.014, 23.062], [6.608, 5.486, 23.061], [6.608, 2.75, 23.062], [6.61, 0.016, 23.063], [10.709, 4.116, 25.252], [10.709, 1.381, 25.252], [10.709, 6.85, 25.252], [7.975, 4.116, 25.252], [7.975, 1.381, 25.252], [7.975, 6.85, 25.252], [13.444, 4.116, 25.252], [13.444, 1.381, 25.252], [13.444, 6.85, 25.252], [12.076, 5.483, 27.247], [12.076, 2.749, 27.247], [12.076, 0.014, 27.247], [9.342, 5.483, 27.247], [9.342, 2.749, 27.247], [9.342, 0.014, 27.247], [6.608, 5.483, 27.247], [6.608, 2.749, 27.247], [6.608, 0.014, 27.247]]}, "notes_on_the_results": {"warnings": ["To fit the cell, the film's area is reduced by over 5%. The metal's surface energy is that strained film's. The comparison with measurements used unstrained ones, so it doesn't test this one.", "The work to part, the contact angle and any cap on the work of adhesion are the strained film's too. A thick film or a drop would shed the strain, and its values would need a less strained cell."]}, "run_times": ["search of a film's placings with PET-MAD (84 atoms): 44 s on 16 vCPUs (AMD EPYC).", "r²SCAN+rVV10 relaxation of a slab, 5 runs (36 to 84 atoms): 27 to 98 s each on 16 vCPUs (AMD EPYC).", "r²SCAN+rVV10 relaxation of a joined cell (84 atoms): 335 s on 16 vCPUs (AMD EPYC).", "r²SCAN+rVV10 relaxation of a bare slab, 2 runs (48 atoms): 72 to 150 s each on 16 vCPUs (AMD EPYC, Intel Xeon).", "r²SCAN+rVV10 relaxation of a bare film in the DFT code, 2 runs (36 atoms): 28 to 39 s each on 16 vCPUs (AMD EPYC).", "r²SCAN+rVV10 single point of a crystal (6 atoms): 5 s on 16 vCPUs (AMD EPYC).", "HSE06 single point of a crystal (6 atoms): 10 s on 16 vCPUs (Intel Xeon).", "r²SCAN+rVV10 single point of a joined cell (84 atoms): 34 s on 16 vCPUs (AMD EPYC).", "r²SCAN+rVV10 relaxation of a metal's crystal and slab, 2 runs (1 atoms): 8 to 10 s each on 16 vCPUs (AMD EPYC, Intel Xeon)."]}